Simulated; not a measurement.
{"formula": "Tl2ScInO6", "space_group": "R3", "property": "band gap", "method": {"name": "HSE06, without phonons or spin–orbit coupling, but for the values that name the coupling", "program": "dft", "known_error": "In our tests on 31 oxides and halides of Zn, Cd, Ga, In, Ge, Sn or Sb, HSE06's gap was nearly always narrower than the measured one, by 0.55 eV on average."}, "notes": ["The change that spin–orbit coupling makes to the gap is from HSE06 made self-consistent with it.", "Coordinates of k are in the reciprocal axes of the conventional cell."], "structure": {"cell": {"a": 5.589, "c": 14.6}, "sites": [["Tl", "3a", 0, 0, 0], ["Tl", "3a", 0, 0, 0.4992], ["Sc", "3a", 0, 0, 0.2207], ["In", "3a", 0, 0, 0.7206], ["O", "9b", 0.0497, 0.3509, 0.288], ["O", "9b", 0.0549, 0.693, 0.7895]], "relaxed_in": "r²SCAN", "starting_structure": "a calculated one from the Alexandria database"}, "values": {"band_gap_eV": 2.1, "gap_type": "direct", "valence_top_at": "Γ", "conduction_bottom_at": "Γ", "least_direct_gap_eV": 2.1, "band_gap_with_spin_orbit_eV": 2.08, "least_direct_gap_with_spin_orbit_eV": 2.08}, "ground_state": {"method": "r²SCAN", "program": "dft", "energy_above_hull_meV_per_atom": 35, "band_gap_eV": 1.28, "band_gap_with_spin_orbit_eV": 1.26, "magnetic_order": "none"}, "notes_on_the_results": {"notes": ["The valence bands are as high at a point near k = (0, 0, 0.43), to within 0.01 eV."]}, "run_times": {"this_property": ["HSE06 single point with band energies, 2 runs (10 atoms): 8 s (3×3×3 k-mesh, bands at 1 k-point) and 31 s (5×5×5 k-mesh, bands at 5 k-points) on 16 vCPUs (Intel Xeon).", "HSE06+SOC single point with band energies (10 atoms, 3×3×3 k-mesh, bands at 1 k-point): 58 s on 16 vCPUs (Intel Xeon).", "Together these used 26 vCPU-minutes."]}}